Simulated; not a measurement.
{"formula": "MgInAlF6", "space_group": "P312", "property": "electronic permittivity and Born charges", "method": {"name": "HSE06 perturbation theory, with the ions held, on the structure from r²SCAN", "program": "dft", "known_error": "In our tests of HSE06 on 19 crystals without moments, the electronic permittivity was typically 2% from the measured one, and at worst 35% too low."}, "notes": ["The indices and the reflectance, at normal incidence, hold well below the gap and above the vibrations, and the polarisability is by Clausius and Mossotti's relation. A single permittivity is a mean over directions, and the single index and the reflectance follow from the mean electronic permittivity. The principal indices are listed lowest first, and the birefringence is their spread.", "Tensors have x along a and y in the plane of a and b, and a Born tensor is that of the atom at its site's listed position, with a row for each direction of the field.", "The structure's stability wasn't tested in HSE06.", "The remaining notes are on the crystal's structure and ground state.", "The gap of a halide in r²SCAN is typically 25 to 35% too narrow, by our tests."], "values": {"electronic_permittivity": 2.26, "refractive_index": 1.5, "principal_refractive_indices": [1.502, 1.502, 1.503], "birefringence": 0.001, "reflectance_below_the_gap": 0.04, "electronic_polarisability_Å3_per_formula_unit": 9.58, "electronic_permittivity_tensor": [[2.26, 0, 0], [0, 2.26, 0], [0, 0, 2.26]], "born_charges_e": [{"site": "Mg", "mean": 2.07, "tensor": [[2.13, 0, 0], [0, 2.13, 0], [0, 0, 1.96]]}, {"site": "In", "mean": 1.66, "tensor": [[1.37, 0, 0], [0, 1.37, 0], [0, 0, 2.25]]}, {"site": "Al", "mean": 2.96, "tensor": [[2.95, 0, 0], [0, 2.95, 0], [0, 0, 2.98]]}, {"site": "F", "mean": -1.12, "tensor": [[-1.0, -0.01, 0.13], [-0.04, -1.15, -0.42], [0.09, -0.38, -1.2]]}]}, "structure": {"cell": {"a": 5.108, "c": 6.015}, "sites": [["Mg", "1a", 0, 0, 0], ["In", "1d", "1/3", "2/3", 0.5], ["Al", "1e", "2/3", "1/3", 0], ["F", "6l", 0.3584, 0.0568, 0.8297]], "relaxed_in": "r²SCAN", "starting_structure": "a calculated one from the Alexandria database"}, "ground_state": {"method": "r²SCAN", "program": "dft", "energy_above_hull_meV_per_atom": 49, "magnetic_order": "none"}, "run_times": {"this_property": ["HSE06 single point (9 atoms, 3×3×3 k-mesh): 7 s on 16 vCPUs (AMD EPYC).", "HSE06 DFPT permittivity and Born charges with their ground state (9 atoms, 3×3×3 k-mesh, further k-points of its own for the field's response): 24 s on 16 vCPUs (AMD EPYC).", "Together these used 8.3 vCPU-minutes."]}}